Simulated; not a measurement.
{"formula": "Ti5Sn2", "space_group": "C2/m", "property": "altermagnetism and spin splitting", "method": {"name": "r²SCAN", "program": "dft", "known_error": "Its classing of a given order agreed with a second analysis for all 137 antiferromagnets in our tests, so it is as sure as the calculated order and structure."}, "notes": ["The values leave out spin–orbit coupling.", "The remaining notes are on the crystal's structure and ground state.", "r²SCAN can give a metal moments that are too large, or that the real one lacks, and can choose the wrong order."], "caution": "The crystal's structure or ground state is in some doubt; see the notes after the results.", "values": {"is_altermagnet": false, "largest_spin_moment_within_a_sphere_μB": 0.88}, "structure": {"cell": {"a": 9.786, "b": 3.758, "c": 6.989, "beta": 96.17}, "sites": [["Ti", "2a", 0, 0, 0], ["Ti", "4i", 0.1449, 0, 0.4251], ["Ti", "4i", 0.2921, 0, 0.8626], ["Sn", "4i", 0.4217, 0, 0.2772]], "relaxed_in": "r²SCAN", "starting_structure": "a calculated one from the Alexandria database"}, "ground_state": {"method": "r²SCAN", "program": "dft", "energy_above_hull_meV_per_atom": 32, "magnetic_order": "antiferromagnetic"}, "notes_on_the_results": {"notes": ["In the calculated order, spins are opposed in half of the Ti1–Ti3 pairs at 2.86 Å and in half of the Ti2–Ti3 pairs at 2.87 Å. An element's sites are numbered as they come in the structure. The real crystal's pattern can be another.", "It isn't an altermagnet, since a translation takes one spin's atoms to the other's, which makes the two spins' bands the same at every k-point. None of the orders that were searched is one.", "The remaining notes are on the crystal's structure and ground state.", "In its magnetic order, a distortion strains the crystal by up to 0.4% and shifts atoms by up to 0.02 Å, which is averaged out in the structure that is given."]}}